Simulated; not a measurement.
{"formula": "AgIn3P2Te2", "space_group": "P-4m2", "property": "lattice thermal conductivity", "of": {"temperature_K": 300}, "method": {"name": "the phonons' Boltzmann equation with three-phonon, four-phonon and isotope scattering, and wave-like tunnelling between branches, on forces from r²SCAN+rVV10", "program": "The DFT code, phono3py 4.13 and FourPhonon 1.3, with our own scripts for the force constants", "known_error": "In our test of r²SCAN near 300 K on 44 crystals that are bonded in three dimensions, it lay typically 13% above single crystals' measured values and 50% above polycrystals', and one in ten was off by a factor of 2."}, "notes": ["The crystal is taken as perfectly ordered, and any mixing of its elements on one kind of site, as in a solid solution, would usually lower the conductivity, and greatly if their masses differ widely.", "The conductivity is a mean over directions, for the perfect lattice as it is at 0 K, whether or not that survives to this temperature.", "The force constants were fitted to the forces in 140 randomly displaced supercells, with Born charges found by perturbation theory with r²SCAN.", "The strongest bonds set the cubic forces' share, which says little of a loosely held atom.", "The carriers' medians are weighted by the heat that each mode carries, and that of the free path needn't be the product of the other two. These medians follow whichever modes still carry the heat, so more scattering can raise them.", "The carriers' speed along a direction is only its part that way, and the figures that name no direction are of the mean.", "Branches are counted from the lowest at each wavevector.", "The phonons' mesh has 1,445 wavevectors, and a listed mode's share of the heat is that of all its equivalent wavevectors together. The modes nearest Γ also stand for the longer waves that the mesh misses, so their shares, and those of the lowest frequencies, depend on the mesh. The four-phonon rates are sampled at random, so the lifetime and share of a mode that is scattered mostly that way can be far off.", "Tunnelling between branches is in the conductivity, and is left out of the shares of the heat and of the medians.", "The grains' walls are taken to scatter every phonon. The values by axis within one grain have the bulk crystal's tunnelling.", "An element's sites are numbered in the order in which the structure lists them.", "Wavevectors q are in the reciprocal axes of the conventional cell.", "The values leave out spin–orbit coupling.", "The remaining notes are on the crystal's structure and ground state.", "The ground state's two gaps alone don't show whether spin–orbit coupling has inverted the bands.", "r²SCAN+rVV10 puts Cu's and Ag's filled d levels too high, so such a compound's gap is typically 0.6 to 1.1 eV too narrow, and can close.", "With spin–orbit coupling a gap in r²SCAN+rVV10 is usually too narrow, unless the bands are inverted, so it needn't be nearer the real one than the gap without."], "values": {"conductivity_W_per_m_K": 1.9, "conductivity_by_axis_W_per_m_K": {"a": 2.4, "b": 2.4, "c": 0.95}, "isotopically_pure_conductivity_W_per_m_K": 2.0, "conductivity_in_100_nm_grains_W_per_m_K": 1.5, "conductivity_by_axis_within_one_100_nm_grain_W_per_m_K": {"a": 2.0, "b": 2.0, "c": 0.56}, "frequency_below_which_heat_is_carried_in_100_nm_grains_cm-1": {"50%": 55, "90%": 102}, "percent_of_heat_by_the_lowest_three_branches_in_100_nm_grains": 24, "lattice_thermal_diffusivity_mm2_per_s": 1.5, "isochoric_heat_capacity_MJ_per_m3_K": 1.34, "heat_carriers": {"median_free_path_nm": 14, "median_speed_km_per_s": 1.4, "median_lifetime_ps": 11, "percent_of_heat_capacity_that_carries_half_the_heat": 4.5}, "heat_carriers_along_the_best_direction": {"median_speed_km_per_s": 1.1, "median_lifetime_ps": 11, "percent_of_heat_capacity_that_carries_half_the_heat": 3.1}, "heat_carriers_along_the_worst_direction": {"median_speed_km_per_s": 1.6, "median_lifetime_ps": 20, "percent_of_heat_capacity_that_carries_half_the_heat": 0.06}, "frequency_below_which_heat_is_carried_cm-1": {"50%": 48, "90%": 94}, "percent_of_heat_by_frequency_cm-1": {"0 to 20": 20, "20 to 40": 20, "40 to 60": 24, "60 to 80": 20, "80 to 100": 8, "100 to 120": 2, "120 to 140": 2, "140 to 160": 2, "over 160": 3}, "percent_of_heat_by_branch": {"1": 6, "2": 18, "3": 11, "4": 11, "5": 11, "6": 8, "7 to 24": 36}, "modes_that_carry_the_most_heat": [{"branch": 2, "at": "q = (1/17, 0, 0)", "equivalent_wavevectors": 4, "frequency_cm-1": 9, "speed_km_per_s": 2.2, "lifetime_ps": 190, "percent_of_heat": 4.1}, {"branch": 2, "at": "q = (1/17, 0, 1/5)", "equivalent_wavevectors": 8, "frequency_cm-1": 12, "speed_km_per_s": 1.7, "lifetime_ps": 140, "percent_of_heat": 3.4}, {"branch": 3, "at": "q = (0, 0, 1/5)", "equivalent_wavevectors": 2, "frequency_cm-1": 20, "speed_km_per_s": 3.7, "lifetime_ps": 86, "percent_of_heat": 3.3}, {"branch": 1, "at": "q = (1/17, 1/17, 0)", "equivalent_wavevectors": 4, "frequency_cm-1": 11, "speed_km_per_s": 1.9, "lifetime_ps": 160, "percent_of_heat": 2.3}, {"branch": 3, "at": "q = (1/17, 0, 0)", "equivalent_wavevectors": 4, "frequency_cm-1": 18, "speed_km_per_s": 3.3, "lifetime_ps": 19, "percent_of_heat": 0.9}, {"branch": 2, "at": "q = (3/17, 1/17, 1/5)", "equivalent_wavevectors": 16, "frequency_cm-1": 26, "speed_km_per_s": 1.7, "lifetime_ps": 26, "percent_of_heat": 0.9}, {"branch": 5, "at": "q = (1/17, 0, 1/5)", "equivalent_wavevectors": 8, "frequency_cm-1": 29, "speed_km_per_s": 3.2, "lifetime_ps": 8.1, "percent_of_heat": 0.8}, {"branch": 7, "at": "q = (2/17, 1/17, 2/5)", "equivalent_wavevectors": 16, "frequency_cm-1": 58, "speed_km_per_s": 2.4, "lifetime_ps": 10, "percent_of_heat": 0.8}], "heat_capacity_weighted_anharmonic_linewidth_percent_of_frequency": 3.6, "cubic_forces_at_classical_thermal_displacements_percent_of_harmonic": 20, "four_phonon_percent_of_heat_carrying_phonons_scattering": 30, "tunnelling_percent_of_conductivity": 4}, "structure": {"cell": {"a": 4.301, "c": 12.629}, "sites": [["Ag", "1a", 0, 0, 0], ["In", "1d", 0, 0, 0.5], ["In", "2f", 0.5, 0.5, 0.2755], ["P", "2g", 0, 0.5, 0.3877], ["Te", "2g", 0, 0.5, 0.8642]], "relaxed_in": "r²SCAN+rVV10", "starting_structure": "a calculated one, made by putting other elements into a structure from the Materials Project or the Crystallography Open Database and relaxing it with the learned potential PET-OMat"}, "ground_state": {"method": "r²SCAN+rVV10", "program": "dft", "energy_above_hull_meV_per_atom": 25, "magnetic_order": "none"}, "notes_on_the_results": {"notes": ["The conductivity would be 64% higher without four-phonon scattering, and 1% lower in the relaxation-time approximation. The rise without four-phonon scattering is more than those collisions' share suggests, partly since it rests on modes with little other scattering, which are sampled coarsely.", "Our own correction for the longest sound waves, which phono3py's mesh samples poorly, gives 7% of the conductivity.", "Tunnelling isn't calculated again for the mean values without four-phonon scattering, with one isotope of each element and in grains, but is held at 0.08 W/(m K).", "By the fitted force constants, the lowest optical mode at Γ is 23 cm⁻¹, moving the atoms mostly perpendicular to c, with 41% of its kinetic energy on Ag, 36% on Te and 20% on In (16% on In2); and the lowest mode of the waves that double the cell, at X, is 12 cm⁻¹, moving the atoms mostly perpendicular to c, with 55% of its kinetic energy on Ag and 45% on Te. Under 40 cm⁻¹ the fit can be off by tens of cm⁻¹, and can hide a weak instability.", "A separate calculation of its harmonic spectrum, by frozen waves, found no imaginary mode at its own wavevectors."]}, "run_times": {"this_property": ["Drawing of randomly displaced supercells: 1 s on 4 vCPUs (Intel Xeon).", "r²SCAN+rVV10 single point, 144 runs: from 12 s (24 atoms, 24 k-points) to 56 s (40 atoms, 48 k-points) on 16 vCPUs, summing to 56 min.", "r²SCAN DFPT permittivity and Born charges with their ground state (8 atoms, 144 k-points, 1,125-point k-mesh for the density and further k-points of its own for the field's response): 57 s on 16 vCPUs (AMD EPYC).", "phono3py and FourPhonon, phonon Boltzmann transport with three-phonon scattering and randomly sampled four-phonon processes, after a fit of force constants to given forces (8 atoms, 1,445 three-phonon q-points): 3.0 min on 16 vCPUs (Intel Xeon).", "Together these used 16 vCPU-hours."]}}